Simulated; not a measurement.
{"film": "amorphous In–Ga–Zn oxide (In:Ga:Zn = 1:2:1)", "defect": "two H in an oxygen vacancy", "method": "Plane-wave PAW DFT in VASP 6.6.1, with the potentials In_d, Ga_d_GW, Zn, O and H, at 450 eV, in a periodic amorphous cell of about 72 metal atoms, made self-consistent at the one k-point (¼, ¼, ¼). Each run begins with a rough one in PBEsol, which in a charged cell gives a BRMIX warning, as it starts from neutral atoms. Every run is a single point at a structure that r²SCAN relaxed in our DFT code, in a cell that a learned potential had quenched. A defect's structure is a minimum from a search about one site. It needn't be the lowest there, nor its charge the stable one. The cell has one defect for about 100 O, and a uniform background cancels any charge. Its O are matched to the perfect film's by the least movement, which also names any vacant site, and a distance from the defect is from the nearest of that site and its H. r²SCAN and LAK are meta-GGAs, and HSE06 is a screened hybrid. A quadrupole coupling, as NMR sees it, is C_Q = eQV_zz/h, where V_zz is the largest principal value in size of the electric field gradient at the nucleus, with the atoms at rest and no spin. η is that tensor's asymmetry, from 0 to 1, and near 1 the sign of C_Q means little. Q is 2.85783 for ²H, −25.58 for ¹⁷O, 772 for ¹¹⁵In, 107 for ⁷¹Ga and 122 for ⁶⁷Zn, in mb (Pyykkö, Mol. Phys. 116, 1328, 2018), the last good to 8%. The cores are frozen, so their polarisation is left out. The atoms described are any H, any hydroxyl's O, the nearest metal to any H on metal and, where electrons are trapped, the nearby metal or pair of metals whose spheres gain most s electrons in r²SCAN. Beside an H, those must also match the metals that hold the electrons in our DFT code. If that leaves no O or no metal, the most changed one is added, which is that within 4 Å whose 1s level the defect moves most, up or down. In, Ga and Zn count as bonded to O within 2.65, 2.35 and 2.5 Å, and to H within 2.45, 2.2 and 2.25, and H to O within 1.3.", "film's_making": "The film is modelled by 8 cubic, periodic and stoichiometric cells of 171 atoms, with no surface and no hydrogen of their own. A learned potential cooled each from a melt, at 10 K/ps from 1,900 to 700 K, at no pressure. r²SCAN relaxed the cells to zero pressure, though a cube keeps a shear stress of about 1 GPa, and aged them: it put a vacancy (neutral, and +2) or a proton at each O, or a hydride beside each metal atom, relaxed, undid that and relaxed again, and kept any form that was over 0.04 eV lower with no O–O or metal–metal bond. A wider search can still find lower ones. A sputtered or ALD film isn't made so, and its structure may differ.", "known_errors": "Against PySCF's r²SCAN with all electrons in 11 small molecules, the gradients at In, Ga and Zn were on average 10 to 12% too small with the usual potentials, and 2 to 4% with semicore ones, which free the next s and p shells. With either they were about 4% too small at O, and 3% too large at H. In four cells of amorphous InGaZnO₄, semicore potentials raised In's by 10%, Ga's by 9% and Zn's by 4%. No value here is corrected for that. In five defects' cells with the usual potentials, a cutoff of 600 eV or four k-points moved an element's in r²SCAN by under 1% on average. No larger cell was tried, and no second code has repeated a film.", "lab_check": "Against seven measured couplings of Zn, Ga and O in crystalline oxides and hydroxides, r²SCAN's median miss was 20%, which misses our bar of 15%, LAK's 20% and HSE06's 18%. r²SCAN's were 20 to 26% too small at three Ga, 43% at the one Zn, and up to 17% too large at three O. With semicore potentials, which we tried afterwards, its median miss was 18%. We found none at In or H, or in a film.", "series": "Quadrupole couplings: pairs of H in oxygen vacancies in amorphous In–Ga–Zn oxide (In:Ga:Zn = 1:2:1)", "cell": {"name": "cell 4, site 90", "atoms_with_no_defect": "In18 Ga36 Zn18 O99", "side_Å": 12.97, "film's_density_g/cm³": 5.66}, "charge": "0", "hydrogen_is": "two H on metals", "metals_about_the_vacant_site_in_the_perfect_film": "GaZn3", "atoms_within_4_Å_of_the_defect_or_described_below,_by_their_numbers_in_this_cell,_xyz_in_Å": "the vacant site: -2.17 1.33 0.37; H 170: 0.00 0.00 0.00; H 171: -1.48 2.10 0.15; Zn 59: -1.37 0.06 -0.85; Zn 67: -1.10 1.52 1.63; Zn 61: -2.86 3.05 -0.11; Ga 23: 0.32 -1.14 1.56; O 92: -3.07 -0.59 -0.31; O 74: -4.15 2.17 1.32; Ga 44: -4.34 0.45 0.59; O 80: 1.65 -1.86 0.41; O 121: 0.76 1.06 2.21; O 118: -0.82 -2.43 0.78; O 73: -1.33 -0.31 2.39; O 132: -0.85 0.84 -2.51; O 144: -3.66 2.45 -1.75; O 88: -0.33 4.80 -0.22; Ga 28: 0.20 -2.91 -0.67; O 156: -1.85 2.61 3.07; O 129: 0.89 -1.84 -2.19; In 16: 2.83 -0.71 -0.76; O 72: -3.28 4.77 0.54; O 155: 2.40 0.96 -1.96; In 5: 0.93 0.17 -3.27; Ga 40: 2.36 1.76 1.75; O 142: -4.42 -0.72 1.99; In 3: -2.66 -1.91 1.71; O 115: 3.41 0.63 0.80; Ga 52: 0.98 4.55 1.04; In 9: -2.39 1.95 -3.32; O 150: 2.00 3.08 0.46; O 99: -1.54 4.11 -2.87; O 166: -5.63 0.94 -0.62; Ga 39: 0.03 4.60 -2.03; O 163: 1.13 -1.45 3.21; In 6: -3.84 2.51 3.49; Zn 56: -1.76 6.00 0.60; O 135: 0.65 4.14 2.79", "about_this_form": ["The film doesn't go back once this defect is undone, so its changes include a lasting rearrangement."], "nuclei": [{"nucleus": "²H of atom 170", "is": "an H on metal", "neighbours_(and_how_many_O_each_metal_has)": "Zn at 1.61 Å (2 O), Ga at 1.96 Å (5 O); nearest O at 2.52 and 2.57 Å", "C_Q_MHz": {"r²SCAN": 0.059, "LAK": 0.061, "HSE06": 0.061}, "η": {"r²SCAN": 0.19, "LAK": 0.18, "HSE06": 0.2}}, {"nucleus": "²H of atom 171", "is": "an H on metal", "neighbours_(and_how_many_O_each_metal_has)": "Zn at 1.64 Å (3 O), Zn at 1.69 Å (3 O); nearest O at 2.91 and 2.92 Å", "C_Q_MHz": {"r²SCAN": 0.06, "LAK": 0.062, "HSE06": 0.062}, "η": {"r²SCAN": 0.47, "LAK": 0.48, "HSE06": 0.47}}, {"nucleus": "¹⁷O of atom 118", "is": "the most changed O within 4 Å", "neighbours_(and_how_many_O_each_metal_has)": "Ga at 1.84 Å (5 O), Ga at 1.89 Å (5 O), In at 2.13 Å (6 O)", "from_the_defect_Å": 2.68, "in_the_perfect_film": "Ga at 1.88 Å (5 O), Ga at 1.94 Å (5 O), Zn at 2.10 Å (4 O), In at 2.23 Å (6 O)", "moved_from_there_Å": 0.96, "in_the_perfect_film_in_r²SCAN": {"C_Q_MHz": 1.13, "η": 0.79}, "C_Q_MHz": {"r²SCAN": 3.81, "LAK": 3.49, "HSE06": 4.03}, "η": {"r²SCAN": 0.82, "LAK": 0.82, "HSE06": 0.81}}, {"nucleus": "⁶⁷Zn of atom 59", "is": "the nearest metal to an H on metal", "neighbours": "O at 1.90 and 1.90 Å; H at 1.61 Å; nearest metal Zn at 2.89 Å", "from_the_defect_Å": 1.61, "in_the_perfect_film": "O at 1.91, 1.92, 2.01 and 2.10 Å; nearest metal Ga at 2.94 Å", "moved_from_there_Å": 0.29, "in_the_perfect_film_in_r²SCAN": {"C_Q_MHz": -26.4, "η": 0.34}, "C_Q_MHz": {"r²SCAN": 49.2, "LAK": 50.1, "HSE06": 50.0}, "η": {"r²SCAN": 0.2, "LAK": 0.19, "HSE06": 0.2}}, {"nucleus": "⁶⁷Zn of atom 67", "is": "the nearest metal to an H on metal", "neighbours": "O at 1.96, 2.00 and 2.00 Å; H at 1.64 Å; nearest metal Zn at 2.89 Å", "from_the_defect_Å": 1.64, "in_the_perfect_film": "O at 1.91, 1.94, 1.97 and 1.99 Å; nearest metal Ga at 2.85 Å", "moved_from_there_Å": 0.35, "in_the_perfect_film_in_r²SCAN": {"C_Q_MHz": 17.5, "η": 0.57}, "C_Q_MHz": {"r²SCAN": 16.8, "LAK": 17.3, "HSE06": 17.4}, "η": {"r²SCAN": 0.81, "LAK": 0.82, "HSE06": 0.84}}], "other_atoms_within_4_Å": {"columns": "the atom (and its neighbours), its distance from the defect in Å, C_Q in MHz in the perfect film in r²SCAN, the same here in r²SCAN, LAK and HSE06, and η here in r²SCAN", "rows": ["Zn 61 (3 O and 1 H, was 4 O) 1.69 39.6 23.6 24.2 24.6 0.89", "Ga 23 (5 O and 1 H, was 5 O) 1.96 9.3 23.0 23.1 23.8 0.44", "O 92 (InGaZn2) 2.23 2.02 3.84 3.74 3.87 0.37", "O 74 (InGa2Zn) 2.35 3.93 -3.15 -3.07 -3.24 0.75", "Ga 44 (4 O, was 5 O) 2.35 11.9 23.0 23.0 23.7 0.68", "O 80 (InGa3, was InGa2) 2.52 3.61 3.50 3.29 3.60 0.61", "O 121 (InGa2Zn, was Ga2Zn) 2.57 5.24 -3.26 -3.04 -3.43 0.70", "O 73 (In2GaZn) 2.74 -2.00 1.46 1.29 1.53 0.65", "O 132 (In2Zn) 2.78 5.81 5.55 5.07 5.81 0.35", "O 144 (InZn2) 2.83 4.28 3.86 3.67 3.97 0.43", "O 88 (Ga2Zn) 2.96 5.09 5.42 5.04 5.58 0.65", "Ga 28 (5 O) 2.99 -10.8 14.0 14.0 14.5 0.37", "O 156 (InGaZn) 2.99 5.02 4.92 4.47 5.16 0.15", "O 129 (In2GaZn) 3.00 2.70 2.81 2.71 2.89 0.50", "In 16 (5 O) 3.01 -267 -290 -288 -305 0.73", "O 72 (GaZn2) 3.24 3.26 3.04 2.88 3.14 0.81", "O 155 (In3Ga) 3.24 -2.98 -3.15 -3.00 -3.25 0.67", "In 5 (5 O) 3.40 119 102 101 107 0.83", "Ga 40 (4 O) 3.42 12.1 13.2 13.3 13.8 0.80", "O 142 (InGa2) 3.45 6.71 6.45 6.11 6.64 0.06", "In 3 (6 O) 3.54 133 110 108 115 0.65", "O 115 (In2Ga) 3.56 4.52 4.91 4.53 5.12 0.61", "Ga 52 (4 O) 3.58 11.8 15.5 15.4 16.0 0.38", "In 9 (6 O) 3.58 -206 204 203 217 0.90", "O 150 (Ga3) 3.63 5.76 5.47 5.03 5.73 0.40", "O 99 (InGa2) 3.63 6.37 6.08 5.72 6.30 0.46", "O 166 (InGa2) 3.63 5.89 5.98 5.69 6.13 0.22", "Ga 39 (4 O) 3.64 11.5 11.5 11.4 11.9 0.55", "O 163 (In2Ga) 3.70 5.19 5.56 5.03 5.88 0.69", "In 6 (5 O) 3.73 -104 116 114 124 0.87", "Zn 56 (4 O) 3.94 -20.6 -21.1 -21.3 -22.1 0.84", "O 135 (InGa2) 3.95 5.61 6.16 5.84 6.34 0.49"]}, "run_times": ["r²SCAN ground state, with core levels and field gradients, in VASP, 2 runs (171 to 172 atoms): 948 to 1,137 s each on 16 vCPUs (AMD EPYC, Intel Xeon).", "LAK ground state, with core levels and field gradients, in VASP (172 atoms): 1,117 s on 16 vCPUs (AMD EPYC).", "HSE06 ground state, with core levels and field gradients, in VASP (172 atoms): 4,626 s on 16 vCPUs (AMD EPYC)."]}